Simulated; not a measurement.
{"formula": "SrYAgSe3", "space_group": "Cmcm", "property": "Seebeck coefficient against doping and temperature", "of": {"carriers": "holes"}, "method": {"name": "Boltzmann equation at a constant relaxation time, on HSE06's bands with spin–orbit coupling, as our own script fitted them to its levels and r²SCAN's", "program": "The DFT code and BoltzTraP2 26.3.1", "known_error": "In our only tests with gaps over 1 eV in r²SCAN, on three oxides and TiCoSb, whose gaps reach 2.2 eV, it fell short of all 14 measured coefficients, typically by a third. Our checks add no k-points between the lines that a note describes, so a value can occasionally be off by several times what they show, above all where many bands cross near an edge, as in a supercell."}, "notes": ["Each mass is that of one parabolic band with as many holes and the same conductivity or Seebeck coefficient.", "The values without an axis are for grains of all orientations side by side.", "While one sign of carrier conducts, the coefficient depends on how the relaxation time changes with energy, and not on its length. The second set of values has scattering in proportion to the density of states, which in doped crystals missed measurements by more, nearly always falling short, and sometimes had the wrong sign.", "Doping only moves the Fermi level in the static crystal's bands, which is crude at 10²¹ per cm³. Phonon drag and polarons are left out, and whether the crystal can be so doped or so heated isn't calculated.", "The remaining notes are on the crystal's structure and ground state.", "r²SCAN+rVV10 puts Cu's and Ag's filled d levels too high, so such a compound's gap is typically 0.6 to 1.1 eV too narrow, and can close."], "caution": "The crystal's structure or ground state is in some doubt; see the notes after the results.", "structure": {"cell": {"a": 4.163, "b": 13.716, "c": 10.627}, "sites": [["Ag", "4c", 0, 0.4723, 0.25], ["Sr", "4c", 0, 0.7547, 0.25], ["Y", "4a", 0, 0, 0], ["Se", "4c", 0, 0.0892, 0.25], ["Se", "8f", 0, 0.3584, 0.0548]], "relaxed_in": "r²SCAN+rVV10", "starting_structure": "a calculated one, made by putting other elements into a structure from the Materials Project or the Crystallography Open Database and relaxing it with the learned potential PET-OMat"}, "values": {"net_doping_per_cm3": [1e+18, 1e+19, 1e+20, 1e+21], "seebeck_coefficient_microvolt_per_K": {"300 K": [439, 252, 117, 37], "600 K": [571, 376, 200, 72], "900 K": [643, 446, 257, 104]}, "seebeck_coefficient_with_scattering_by_density_of_states_microvolt_per_K": {"300 K": [360, 173, 52, 13], "600 K": [475, 280, 116, 26], "900 K": [547, 350, 168, 42]}, "seebeck_coefficient_by_axis_microvolt_per_K": {"a": {"300 K": [426, 238, 110, 43], "600 K": [564, 369, 199, 82], "900 K": [645, 448, 262, 114]}, "b": {"300 K": [464, 275, 128, 35], "600 K": [584, 388, 205, 73], "900 K": [649, 451, 260, 109]}, "c": {"300 K": [443, 255, 118, 32], "600 K": [572, 376, 199, 61], "900 K": [638, 441, 251, 90]}}, "conductivity_over_relaxation_time_1e18_per_ohm_m_s": {"300 K": [0.042, 0.4, 3.4, 26], "600 K": [0.034, 0.34, 3.2, 25], "900 K": [0.03, 0.3, 2.9, 23]}, "conductivity_over_relaxation_time_by_axis_1e18_per_ohm_m_s": {"a": {"300 K": [0.055, 0.52, 3.9, 30], "600 K": [0.041, 0.4, 3.6, 30], "900 K": [0.035, 0.35, 3.3, 28]}, "b": {"300 K": [0.021, 0.21, 2.2, 16], "600 K": [0.021, 0.21, 2.0, 15], "900 K": [0.019, 0.19, 1.8, 15]}, "c": {"300 K": [0.05, 0.48, 4.1, 31], "600 K": [0.041, 0.41, 3.9, 29], "900 K": [0.036, 0.36, 3.4, 26]}}, "undoped_seebeck_coefficient_microvolt_per_K": {"900 K": -160}, "undoped_seebeck_coefficient_with_scattering_by_density_of_states_microvolt_per_K": {"900 K": -319}, "undoped_seebeck_coefficient_by_axis_microvolt_per_K": {"a": {"900 K": -451}, "b": {"900 K": -236}, "c": {"900 K": 479}}, "undoped_conductivity_over_relaxation_time_1e18_per_ohm_m_s": {"900 K": 1.2e-05}, "undoped_conductivity_over_relaxation_time_by_axis_1e18_per_ohm_m_s": {"a": {"900 K": 1.8e-05}, "b": {"900 K": 7.9e-06}, "c": {"900 K": 9.2e-06}}, "undoped_carriers_of_each_sign_per_cm3": {"900 K": 170000000000000.0}, "fermi_level_below_the_valence_band_top_eV": {"300 K": [-0.06, 0.0, 0.1, 0.31], "600 K": [-0.2, -0.08, 0.06, 0.3], "900 K": [-0.37, -0.19, 0.01, 0.28]}, "conductivity_mass_in_electron_masses": {"300 K": [0.67, 0.7, 0.83, 1.1], "600 K": [0.82, 0.83, 0.89, 1.1], "900 K": [0.94, 0.94, 0.98, 1.2]}, "seebeck_mass_in_electron_masses": {"300 K": [0.66, 0.69, 0.94, 1.2], "600 K": [0.91, 0.93, 1.0, 1.2], "900 K": [1.1, 1.1, 1.1, 1.3]}, "highest_power_factor_over_relaxation_time_1e10_W_per_m_K2_s": {"300 K": 5.1, "600 K": 15, "900 K": 27}, "doping_at_that_power_factor_per_cm3": {"300 K": 2e+20, "600 K": 4e+20, "900 K": 5e+20}, "seebeck_coefficient_at_that_power_factor_microvolt_per_K": {"300 K": 86, "600 K": 123, "900 K": 142}, "with_a_coefficient_of_at_least_100_microvolt_per_K": {"highest_power_factor_over_relaxation_time_1e10_W_per_m_K2_s": {"300 K": 5.0}, "doping_at_that_power_factor_per_cm3": {"300 K": 1e+20}, "seebeck_coefficient_at_that_power_factor_microvolt_per_K": {"300 K": 102}}, "gap_of_these_bands_eV": 2.06}, "ground_state": {"method": "r²SCAN+rVV10", "program": "dft", "energy_above_hull_meV_per_atom": 9, "magnetic_order": "none"}, "notes_on_the_results": {"notes": ["The bands are r²SCAN's, corrected by a fit to HSE06's own levels at 36 k-points. Near the edges the fit misses a point that is left out of it by about 3 meV, on average.", "The bands have a gap of 2.06 eV, against a gap of 1.66 eV in r²SCAN with spin–orbit coupling.", "Within 0.3 eV of their top, the valence bands have maxima at Γ (one valley) and at Γ (one valley, 0.09 eV lower).", "The sums count the calculated bands' states within 1.2 eV of the band edges, with BoltzTraP2's limit on the Fermi function's argument (fd._FD_XMAX) set to 60. For the second set, our script finds the mean squared velocity at each energy in bins of 0.005 meV, on up to eight randomly shifted k-meshes.", "BoltzTraP2 interpolated the bands from 349 k-points that symmetry leaves distinct, and misses further points near the edges by about 1 meV. The crystal's lattice planes lie up to 10.6 Å apart, so each k-point near a band edge was put on a line of 12 across the zone, at right angles to those planes. As a check, the sums were repeated with lines of half as many, and with a Fourier series that is smoother from one line to the next, each time with other random shifts. That changes the given tables of Seebeck coefficients and conductivities by 1% or less, with a coefficient's size taken as at least 86 μV/K and at most 500.", "The undoped values hang on the gap, and the coefficient above all on the assumption that electrons and holes have the same relaxation time. At 900 K they hold only for a perfect crystal, since a real one's defects can outnumber so few carriers. At 300 and 600 K so few carriers cross the gap that they aren't given.", "The highest power factor is sought among the dopings of 10¹⁷ to 10²¹ per cm³ that give the coefficient the carriers' own sign, and leave the Fermi level within 0.5 eV of the gap. At 300 K its coefficient is under 100 μV/K in size, so the carriers' own conduction of heat would leave a poor thermoelectric.", "The remaining notes are on the crystal's structure and ground state.", "The crystal lies 9 meV per atom above another structure of this formula, one from Alexandria in space group P2_1/m."]}, "run_times": {"this_property": ["r²SCAN single point, 2 runs (12 atoms): 11 s (48 k-points) and 19 s (144 k-points) on 4 vCPUs (AMD EPYC).", "r²SCAN single point with band energies, 2 runs (12 atoms, 48 k-points): 12 s (bands at 8 k-points) and 22 s (bands at 52 k-points) on 4 vCPUs (AMD EPYC).", "r²SCAN+SOC single point with band energies, 5 runs (12 atoms, 48 k-points): from 14 s (bands at 4 k-points) to 45 s (bands at 85 k-points) on 16 vCPUs (AMD EPYC), summing to 2.2 min.", "Gaussian-process model of a hybrid's correction to the bands, 3 runs: 1 s each on 4 vCPUs (AMD EPYC), summing to 3 s.", "HSE06+SOC single point with band energies, 3 runs (12 atoms, 12 k-points, light settings): from 68 s to 96 s (both of those: bands at 9 k-points) on 32 vCPUs (AMD EPYC), summing to 4.2 min.", "r²SCAN+SOC single point with band energies, 3 runs (12 atoms, 48 k-points): from 84 s (bands at 67 k-points) to 2.5 min (bands at 66 k-points) on 16 vCPUs (Intel Xeon), summing to 5.4 min.", "BoltzTraP2, band interpolation and Boltzmann transport, 3 runs (12 atoms, 9 bands): from 16 s (245 irreducible k-points) to 21 s (349 irreducible k-points) on 4 vCPUs (AMD EPYC), summing to 54 s.", "BoltzTraP2, band interpolation and search for valleys (12 atoms, 9 bands, 155 irreducible k-points): 4 s on 4 vCPUs (AMD EPYC).", "Together these used 4.4 vCPU-hours."]}}